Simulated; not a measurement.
{"formula": "InSb3S6", "space_group": "Cmc2_1", "property": "band gap", "method": {"name": "HSE06, without phonons or spin–orbit coupling, but for the values that name the coupling", "program": "dft", "known_error": "In our tests on 150 semiconductors to which it gave 1 to 4 eV, HSE06 missed the measured gap by 0.3 eV on average, and was up to about 1 eV too narrow in ionic ones."}, "notes": ["HSE06's band edges were sought on its k-mesh, at points where the ground state's bands lie at or near their edges, and where its own levels pointed to a narrower gap. So a place that symmetry doesn't fix is usually taken from those bands, and is only rough.", "The change that spin–orbit coupling makes to the gap is from HSE06 made self-consistent with it.", "In our tests on 16 gaps under 4 eV, HSE06 with the coupling was 0.2 eV narrower than measured on average, and it can be 1 eV narrower in an ionic crystal.", "Coordinates of k are in the reciprocal axes of the conventional cell."], "structure": {"cell": {"a": 11.23, "b": 13.914, "c": 6.685}, "sites": [["In", "4a", 0, 0.2191, 0], ["Sb", "4a", 0, 0.3862, 0.4744], ["Sb", "8b", 0.1842, 0.1175, 0.3805], ["S", "4a", 0, 0.0547, 0.1574], ["S", "4a", 0, 0.2243, 0.6381], ["S", "8b", 0.1585, 0.4633, 0.6874], ["S", "8b", 0.1765, 0.2737, 0.1922]], "relaxed_in": "r²SCAN+rVV10", "starting_structure": "a calculated one from the Alexandria database"}, "values": {"band_gap_eV": 2.01, "gap_type": "indirect, but nearly direct", "valence_top_at": "near k = (0, 0.77, 0)", "conduction_bottom_at": "Γ", "least_direct_gap_eV": 2.03, "least_direct_gap_at": "near k = (0, 0.77, 0)", "band_gap_with_spin_orbit_eV": 1.91, "gap_type_with_spin_orbit": "indirect", "least_direct_gap_with_spin_orbit_eV": 1.98}, "ground_state": {"method": "r²SCAN+rVV10", "program": "dft", "energy_above_hull_meV_per_atom": 107, "band_gap_eV": 1.6, "band_gap_with_spin_orbit_eV": 1.52, "magnetic_order": "none"}, "run_times": {"this_property": ["HSE06 single point with band energies, 2 runs (20 atoms): 27 s (8 k-points, bands at 2 k-points) and 75 s (16 k-points, bands at 3 k-points) on 16 vCPUs.", "HSE06+SOC single point with band energies (20 atoms, 8 k-points, bands at 2 k-points): 1.9 min on 32 vCPUs (AMD EPYC).", "Together these used 89 vCPU-minutes."]}}